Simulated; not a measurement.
{"material": "amorphous Hf₆₀Si₂₁Al₁₉ oxide", "nominal_atomic_percent": {"Al": 6.54, "Hf": 20.65, "O": 65.58, "Si": 7.23}, "how_its_cells_were_made": "The learned potential PET-MAD-S 1.6 cooled 6 melts of about 99 atoms (starting temperature 4000 to 4400 K) at 88 to 96 K/ps, with its pressure corrected to DFT's, to 45% of their starting temperature, and then to 300 K in a few ps. VASP, in r²SCAN+rVV10 without spin, then relaxed each glass's atoms and volume at 0 K. Springs kept the hot anions from pairing. So fast a quench leaves more disorder than a real glass has, and the composition may really crystallise or unmix.", "cells": 6, "density": {"method": "The volume that VASP's r²SCAN+rVV10 gave after the learned potential's quench.", "known_error": "It was 4% from the measured density (root mean square) in 45 oxide glasses and dense films.", "g_per_cm3": 6.86}, "thermal_conductivity": {"method": "Calculated by the harmonic theory of Allen and Feldman, in r²SCAN+rVV10 without spin, by our plane-wave PAW DFT code. That relaxed each cell's atoms again at its volume, to 0.003 eV/Å, and found its force constants by perturbation theory, at 500 eV and Γ. They were interpolated to 4×4×4 wavevectors, with the long-ranged forces of the Born charges. A mode's diffusivity sums its couplings to the others by the heat flux, and we gave that sum's delta function a Gaussian's standard deviation of 1.3 to 1.4 meV, which is four spacings of the lower half of the modes. The modes have Bose–Einstein statistics, and the structure is frozen at every temperature. Anharmonicity, the long free paths of sound waves, any electrons' heat and a film's interfaces are left out.", "known_error": "It usually reads low, and it failed its check on films. For about 55 bulk oxide glasses at room temperature, it gave a median 0.8 of the measured value, and 0.65 to 1.1 for eight in ten. About a quarter of those were measured as diffusivities, which we multiplied by our own heat capacities. For 19 oxide and nitride films the median was 0.8 too, but that range was 0.5 to 1.6, and it predicted the changes between one laboratory's films no better than assuming none. In–Zn and In–Ga–Zn oxides read 0.45 to 0.75, and no oxide of Hf or Zr could be checked. Other temperatures are nearly unchecked, and the cold values can be much lower still, as Si₃N₄'s was at 100 K.", "numerical_tests": "In tests on three to fourteen oxide cells each, other k-points, a higher cutoff or HSE06 moved the value at 300 K by under 2%. Twice the atoms moved Al₂O₃'s by 2%, and SiO₂'s by −1 ± 8%. VASP's force constants, with our own sum, agreed within 3% in two cells.", "cautions": ["Some of these results are doubtful; see the notes after them."], "at_300_k_w_per_m_k": 0.726, "its_standard_error_over_the_cells": 0.01, "by_cell_at_300_k_w_per_m_k": {"1": 0.675, "2": 0.745, "3": 0.688, "4": 0.745, "5": 0.753, "6": 0.748}, "thermal_diffusivity_at_300_k_mm2_per_s": 0.31, "by_temperature_w_per_m_k": {"100 K": 0.347, "150 K": 0.483, "200 K": 0.588, "250 K": 0.667, "300 K": 0.726, "400 K": 0.802, "500 K": 0.847, "600 K": 0.875}, "notes_on_the_results": {"cautions": ["In cell 1, some interpolated modes away from Γ are imaginary, and are left out."]}}, "minimum_thermal_conductivity": {"method": "Cahill and Pohl's formula, for comparison, with the speeds of sound from Voigt's averages of VASP's r²SCAN+rVV10 elastic constants. For those a learned potential proposed how the ions follow a strain.", "known_error": "For about 75 oxides and nitrides, the value at 300 K was a median 1.0 times the measured one, and 0.7 to 1.6 for eight in ten. Such cells' Young's moduli average about a fifth under the measured ones, so the speeds are probably a tenth low.", "longitudinal_and_transverse_speeds_km_per_s": [4.94, 2.64], "at_300_k_w_per_m_k": 0.95, "at_high_temperature_w_per_m_k": 1.1}, "thermodynamics": {"method": "Our harmonic sums over the same r²SCAN+rVV10 modes of our DFT code, at constant volume.", "known_error": "They weren't checked against measurements. They leave out anharmonicity, expansion, the glass transition and the configurational entropy.", "heat_capacity_j_per_g_k": {"100 K": 0.135, "150 K": 0.205, "200 K": 0.262, "250 K": 0.307, "300 K": 0.341, "400 K": 0.389, "500 K": 0.417, "600 K": 0.436}, "vibrational_entropy_at_300_k_j_per_k_and_mole_of_atoms": 18.0, "zero_point_energy_mev_per_atom": 79.2}, "vibrations": {"method": "Our sums over the same harmonic r²SCAN+rVV10 modes and Allen–Feldman diffusivities of our DFT code, with the cells pooled. A participation ratio is 1 where all atoms share a mode's energy equally.", "known_error": "They weren't checked against measurements. In four cells of various glasses, VASP's wavenumbers agreed within about 5 cm⁻¹ (root mean square). So small a cell describes the lowest band poorly, and overstates a localised mode's participation ratio.", "columns": ["per cent of the modes", "their mean diffusivity in mm²/s", "per cent of the conductivity at 300 K", "their mean participation ratio at Γ", "per cent of the infrared intensity at Γ, by the Born charges of every cell"], "by_wavenumber_per_cm": {"0 to 100": [8.3, 0.536, 20.3, 0.2, 0.6], "100 to 200": [16.3, 0.337, 24.3, 0.29, 4.1], "200 to 300": [14.1, 0.271, 15.6, 0.38, 9.6], "300 to 400": [13.0, 0.277, 13.2, 0.37, 15.0], "400 to 500": [12.7, 0.269, 10.9, 0.34, 15.6], "500 to 600": [10.6, 0.252, 7.1, 0.3, 14.7], "600 to 700": [7.7, 0.286, 4.8, 0.25, 10.3], "700 to 800": [5.5, 0.208, 2.0, 0.17, 7.3], "800 to 900": [4.5, 0.136, 0.8, 0.11, 7.2], "900 to 1000": [4.5, 0.133, 0.6, 0.1, 8.9], "1000 to 1100": [2.3, 0.159, 0.3, 0.07, 5.4], "1100 to 1200": [0.4, 0.11, 0.0, 0.04, 1.4]}}, "dielectric_response": {"method": "Perturbation theory in r²SCAN+rVV10 by our DFT code, on a shifted 2×2×2 mesh, with the ions' part from the harmonic modes at Γ. One soft mode can dominate that part in a cell, so these are medians over every cell.", "known_error": "These weren't themselves checked against measurements. In 356 oxide cells both constants were a median 2% above those of a method in VASP, whose static constant erred by about 25% against measured oxides. That one was 1.6 to 1.8 times too high for five of nine films with much La or Zr, and only 0.4 to 0.6 of the four highest measured constants, those of Nb₂O₅, SrTa₂O₆, LaLuO₃ and a bismuth borate.", "electronic_dielectric_constant": 3.59, "static_dielectric_constant": 14.3, "mean_born_charges_e": {"Al": 2.94, "Hf": 4.78, "O": -2.19, "Si": 3.45}}, "run_times": ["r²SCAN+rVV10 relaxation, perturbation theory with a field and Allen–Feldman sums in our DFT code, 6 runs (96 to 102 atoms): 649 to 788 s each on 16 vCPUs (AMD EPYC)."]}